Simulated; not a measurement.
{"formula": "Zr2AlSe", "space_group": "Cmcm", "property": "electric field gradients and quadrupole couplings", "method": {"name": "r²SCAN", "program": "dft", "known_error": "In our tests on 74 crystals, 83 quadrupole couplings of various elements lay typically 10% from the measured ones, and within 25% four times in five, though small ones can be far off."}, "notes": ["The gradients are for atoms at rest. Vzz is the tensor's principal value of largest size. A coupling is the size of eQVzz/h, for the isotope's tabulated quadrupole moment Q (Stone, IAEA, INDC(NDS)-0833, 2021). A site's number counts its element's sites in the structure's order."], "caution": "Some of these results are doubtful; see the notes after them.", "values": {"sites": {"Zr1": {"Vzz_1e21_V_per_m2": 3.13, "asymmetry": 0.61, "isotope": "91Zr", "quadrupole_coupling_size_MHz": 13.3, "highest_NQR_line_MHz": 3.76}, "Zr2": {"Vzz_1e21_V_per_m2": -2.75, "asymmetry": 0.14, "isotope": "91Zr", "quadrupole_coupling_size_MHz": 11.7, "highest_NQR_line_MHz": 3.49}, "Al": {"Vzz_1e21_V_per_m2": 0.39, "asymmetry": 0.94, "Vzz_axis": "along a", "isotope": "27Al", "quadrupole_coupling_size_MHz": 1.4, "highest_NQR_line_MHz": 0.373}, "Se": {"Vzz_1e21_V_per_m2": 1.16, "asymmetry": 0.2}}}, "structure": {"cell": {"a": 3.741, "b": 22.08, "c": 3.887}, "sites": [["Zr", "4c", 0, 0.0716, 0.25], ["Zr", "4c", 0, 0.3358, 0.25], ["Al", "4c", 0, 0.4629, 0.25], ["Se", "4c", 0, 0.1979, 0.25]], "relaxed_in": "r²SCAN", "starting_structure": "a guess, made by putting other elements into another crystal's structure, and relaxing or resizing it with learned potentials"}, "ground_state": {"method": "r²SCAN", "program": "dft", "energy_above_hull_meV_per_atom": 17, "magnetic_order": "none"}, "notes_on_the_results": {"notes": ["By Löwdin's projections, Al's p orbital along the axis of Vzz holds 0.85 electrons, and the two across it 0.83 each on average. These counts move charge from anions to cations, so they compare only between sites with like neighbours, and to about 0.03 electron. In our tests an imbalance of under 0.2 electron followed the gradient poorly.", "At Zr1, Zr2 and Se, a coarser mesh of k-points may change the gradient by up to a quarter, or by 0.04 × 10²¹ V/m² where it is small.", "Where the asymmetry is near 1, Vzz's sign and axis say little."]}, "run_times": {"this_property": ["r²SCAN single point with electric field gradients, 2 runs (8 atoms): 13 s (1,280 k-points) and 17 s (2,700 k-points) on 16 vCPUs (AMD EPYC).", "r²SCAN single point (8 atoms, 640 k-points): 26 s on 4 vCPUs (AMD EPYC).", "Together these used 9.7 vCPU-minutes."]}}